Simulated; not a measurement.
{"formula": "SbAs", "space_group": "R3m", "property": "relaxed structure and ground state", "method": {"name": "r²SCANh", "program": "dft", "in_general": "The crystal is relaxed with density functional theory in a plane-wave PAW code, using r²SCANh, a hybrid of r²SCAN with a tenth of exact exchange, with spin. DFT starts from a learned potential's guess (PET-MAD or PET-OMat) where that lies near the starting structure, and from the starting structure too where the guess goes far. A few collinear magnetic orders are tried wherever a moment survives, and the relaxation keeps the starting symmetry unless such an order lowers it. All this is at 0 K, for perfectly ordered crystals, without zero-point energy, spin–orbit coupling, a Hubbard U or long-range dispersion forces. Here r²SCAN relaxes each crystal first and searches its magnetic orders. r²SCANh then relaxes it again on a coarser k-mesh, and its energy is corrected to the usual mesh by the change that r²SCAN shows between the two. That leaves an error of about 2 meV per atom in an insulator, and up to 20 in a metal. Where both functionals give a crystal no moments and a gap of over 0.15 eV, and r²SCAN shows that the coarser mesh displaces its structure, that is corrected in the same way.", "caveats": ["SbAs is usually described with Sb and As sharing the one site of arsenic's structure. This is an ordered model of it, in R3m."]}, "notes": ["r²SCANh began from r²SCAN's result, and ran on a coarser k-mesh. Its energy is corrected to the usual mesh by the change that r²SCAN shows between the two, which in a metal leaves it uncertain by 5 to 20 meV per atom."], "caution": "Some of these results are doubtful; see the notes after them.", "values": {"volume_Å3_per_atom": 26.67, "density_g_per_cm3": 6.12, "formation_energy_eV_per_atom": 0.011, "magnetic_order": "none"}, "structure": {"cell": {"a": 4.037, "c": 11.341}, "sites": [["Sb", "3a", 0, 0, 0.232], ["As", "3a", 0, 0, 0.7768]], "relaxed_in": "r²SCANh", "starting_structure": "a guess, made by ordering Sb and As on the sites of arsenic's structure, in the cell of an entry of the Crystallography Open Database", "before_relaxation": {"space_group": "R3m", "cell": {"a": 4.025, "c": 10.837}, "sites": [["Sb", "3a", 0, 0, 0.232], ["As", "3a", 0, 0, 0.768]]}}, "notes_on_the_results": {"notes": ["Relaxed SbAs: space group R3m, 2 atoms in the primitive cell, 26.67 Å³ per atom, 6.12 g/cm³", "Neighbours: Sb has 6 As (3 at 2.71 and 3 at 3.34 Å) [SbAs₃ trigonal pyramid]. As has 6 Sb (3 at 2.71 and 3 at 3.34 Å).", "The strongest bonds, judged by their lengths, form layers, and the shortest contact between those is Sb–As at 3.34 Å. The longer bonds between the layers would make it count as three-dimensional if all were about 0.1 Å shorter, so calling it layered says little about how firmly the layers hold.", "Formation energy: 0.011 eV per atom, from rhombohedral Sb (space group R-3m) and grey As (space group R-3m).", "Magnetism: no moments.", "r²SCAN had relaxed the crystal to 26.72 Å³ per atom.", "Band gap (r²SCANh): not settled. The run ends with no gap, but an unscreened hybrid keeps a slight overlap of bands that its start had, so a gap of a few tenths of an eV isn't ruled out."]}, "run_times": {"this_calculation": ["The learned potential PET-MAD, first guess at the structure, which DFT may not use (2 atoms): 29 s on 4 vCPUs (AMD EPYC).", "r²SCAN single point, 5 runs (2 atoms): from 3 s (6×6×6 k-mesh, light settings) to 27 s (17×17×17 k-mesh) on 4 vCPUs (AMD EPYC), summing to 48 s.", "r²SCAN relaxation, 2 runs (2 atoms, 7 steps): 11 s (7×7×7 k-mesh) and 14 s (9×9×9 k-mesh) on 4 vCPUs (AMD EPYC).", "r²SCAN relaxation (2 atoms, 16×16×16 k-mesh, 5 steps): 7 s on 16 vCPUs (AMD EPYC).", "r²SCANh relaxation (2 atoms, 800 k-points, 7 steps): 6.0 min on 16 vCPUs (AMD EPYC).", "Together these used 1.8 vCPU-hours."]}}